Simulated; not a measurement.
{"material": "amorphous SiO₂/largely crystalline HfO₂ with an oxide layer of 75% Tb and 25% Ca", "family": "dipole layers between amorphous silica and largely crystalline hafnia", "design": {"dopant": "Tb", "codopant": "Ca", "share": 25}, "added_cations_1e14_per_cm2": {"Ca": 1.81, "Tb": 5.44}, "method": "Learned potentials made this structure. NEP89 quenched the two films, and PET-MAD relaxed them, and then, with every mass set to 25 u, melted the middle of the stack at 5000 K, held it at 3200 K for 4.5 ps, cooled it to 1400 K in 9 ps and then to 100 K, and relaxed it. r²SCAN in our DFT code at 500 eV (PAW, Γ point, dipole correction) then relaxed it for up to 12 steps, towards 0.12 eV/Å. Atoms tagged 0 stayed where the potentials put them, and those tagged 2 moved as one body. The undoped stacks' and crystalline oxides' values were calculated beforehand in our DFT code, with the same PAW files. A threshold shift is the vacuum step of a blank, which is the same stack with a layer of HfO₂, less this stack's. The learned potential is poor for open 4f shells, so it melted Y in place of Tb, and only the DFT relaxation tells the two apart. There Tb is trivalent, with its 4f electrons held in the core, so their levels are left out of the gap.", "check_against_measurements": "This method missed its check: for six elements, differences between mean shifts were 0.32 V off, where 0.25 was allowed and predicting no change gives 0.44. That supports a large change's direction, and not its size. The other quantities are unchecked. No measured shift was compared for Ca. No measured shift was compared for Tb.", "limits": "There is no silicon channel, gate metal or fixed charge, and the layer was put at the interface by hand. The potentials have no explicit long-range electrostatics. PET-MAD's energies favour large dipoles more than r²SCAN's do, so it probably exaggerates differences between layers. The slab's free faces can set its gap. The melt's height is fixed by an assumed volume for each oxide, which the added thickness mostly repeats.", "note": "This is one small glass. Its step scatters from glass to glass by 0.6 to 1.2 V, depending on the layer, so only the mean of many is a prediction. A state's shares are as our DFT code divides it among the atoms, and another division would give other shares.", "caution": "Some of these results are doubtful; see the notes after them.", "zero_of_the_shifts": "The blank only adds HfO₂ to HfO₂, which should shift nothing, yet its vacuum step lies 0.26 ± 0.05 V from that of the stack with no layer, for an unknown cause. So the zero of these shifts is unsure by about that much, and those from the blank were mostly more negative than the measured ones.", "threshold_shift_of_all_cells_V": {"mean": -0.544, "standard_error": 0.074, "cells": 127, "mean_from_the_stack_with_no_layer": -0.282}, "r2SCAN": {"vacuum_step_hafnia_less_silica_eV": -2.183, "slab_gap_eV": 3.156, "highest_filled_state_shares": {"O": 0.95, "Si": 0.04, "Hf": 0.0, "Tb": 0.0, "Ca": 0.02}, "lowest_empty_state_shares": {"O": 0.4, "Si": 0.0, "Hf": 0.6, "Tb": 0.0, "Ca": 0.0}, "threshold_shift_V": 0.507, "largest_force_left_eV_per_angstrom": 0.101, "dopants": {"Ca": {"effective_coordination_number": 3.73, "oxygen_bond_angstrom": 2.343, "share_of_its_oxygens_on_Si": 1.0, "share_of_its_oxygens_on_Hf": 0.0}, "Tb": {"effective_coordination_number": 5.24, "oxygen_bond_angstrom": 2.285, "share_of_its_oxygens_on_Si": 0.52, "share_of_its_oxygens_on_Hf": 0.56}}, "Si_O_Si_bridges": 40, "oxygens_on_one_Si": 16, "O_O_bonds": 0}, "structure_from_the_learned_potentials": {"cell_angstrom": [10.5, 10.5, 29.0], "elements": "O O O O Si O O Si Si Si O O Si O O O O Si Si O O O O O Si Si O Si O O O O O Si Si Si O Si Si Si Si O O O O O O Si O O O O O O O O O O Si Si Si O O Si O O Si O O O Si O O O Hf O O Hf O O O Hf O O Hf O Hf Hf O O O O Hf Hf Hf O O O Hf Hf O O O O O O O Hf Hf Hf Hf O O Hf Hf O O O O Hf O O Hf Hf O Hf O Hf O O O Hf O O O O O O Hf O O O O O Tb O Tb Tb O Tb Tb O O O Tb O O O O O O Ca Ca", "tags": "0100101111100111011011101001101010000000011100100110101000010000011011102121121212222122211211122112222222111111122211111211211212121212222212111111111111111111111", "positions_angstrom": [[6.782, 2.084, 7.445], [9.16, 7.96, 10.829], [2.41, 1.189, 8.242], [6.141, 0.869, 5.206], [10.073, 4.256, 14.727], [6.708, 7.78, 6.474], [2.824, 7.758, 11.465], [0.528, 0.776, 11.361], [0.325, 4.967, 9.654], [5.718, 7.083, 10.709], [4.755, 2.567, 13.026], [4.824, 8.987, 5.326], [7.979, 6.825, 6.892], [3.988, 4.303, 18.409], [4.645, 6.015, 9.999], [1.288, 5.782, 10.688], [10.348, 5.186, 8.127], [2.25, 2.444, 9.446], [8.589, 6.933, 9.78], [9.706, 1.882, 7.848], [1.83, 1.59, 10.775], [0.537, 9.537, 18.322], [9.344, 5.434, 10.256], [5.014, 4.557, 7.642], [5.353, 10.182, 10.744], [10.426, 5.354, 6.512], [1.465, 5.712, 6.06], [2.08, 6.384, 12.008], [2.2, 9.187, 9.251], [2.702, 5.34, 8.338], [0.949, 3.462, 9.482], [10.083, 3.88, 5.955], [6.178, 0.2, 12.057], [9.359, 0.531, 8.682], [7.016, 2.098, 5.832], [4.957, 0.007, 5.934], [5.346, 5.989, 5.384], [6.513, 0.741, 8.302], [1.21, 9.049, 7.966], [5.143, 7.518, 5.994], [9.977, 2.309, 6.301], [7.069, 6.461, 10.105], [9.358, 2.929, 15.438], [10.479, 1.294, 12.798], [9.336, 6.486, 6.016], [7.905, 10.429, 8.321], [3.773, 10.168, 11.093], [2.366, 6.455, 7.211], [0.948, 1.643, 5.966], [5.652, 8.671, 10.201], [5.851, 0.884, 9.751], [7.331, 5.355, 7.081], [9.908, 8.377, 15.415], [8.602, 1.874, 5.492], [3.607, 3.39, 9.542], [1.222, 7.476, 7.756], [6.362, 3.542, 5.432], [3.753, 7.246, 6.857], [2.174, 0.802, 6.646], [2.476, 9.207, 10.832], [5.979, 4.816, 6.362], [10.334, 9.829, 8.241], [5.356, 10.391, 7.531], [4.13, 4.898, 8.959], [1.809, 9.721, 6.618], [1.143, 9.784, 11.572], [5.627, 1.257, 13.259], [3.577, 0.885, 5.826], [9.729, 0.882, 10.278], [2.852, 1.706, 14.938], [8.593, 9.135, 15.969], [8.545, 7.534, 8.212], [7.604, 5.464, 21.968], [10.163, 5.498, 15.761], [2.352, 6.583, 22.265], [9.505, 6.794, 19.988], [5.751, 1.526, 20.079], [9.354, 1.331, 22.266], [3.474, 8.615, 15.088], [7.602, 7.99, 21.776], [1.144, 4.39, 18.602], [4.102, 3.999, 23.365], [4.094, 2.742, 21.782], [5.853, 7.955, 23.728], [2.352, 1.334, 22.266], [5.996, 9.195, 19.498], [5.854, 6.581, 22.26], [4.102, 9.248, 23.363], [2.355, 5.149, 23.794], [0.439, 1.572, 18.154], [2.281, 1.853, 20.097], [0.599, 7.989, 21.778], [7.709, 7.971, 19.546], [2.181, 0.264, 18.473], [4.163, 2.838, 19.714], [5.856, 5.147, 23.788], [0.601, 2.74, 21.784], [5.922, 4.06, 20.082], [5.59, 0.306, 18.357], [5.854, 1.332, 22.264], [9.353, 2.704, 23.736], [2.35, 7.956, 23.734], [5.853, 10.396, 23.791], [2.354, 10.398, 23.792], [4.102, 0.217, 21.972], [7.602, 2.74, 21.78], [6.911, 3.717, 17.721], [2.558, 5.689, 17.908], [7.524, 2.84, 19.574], [0.396, 2.892, 19.657], [4.123, 8.149, 19.589], [5.866, 6.775, 20.151], [7.545, 6.428, 18.17], [0.602, 9.245, 23.363], [7.603, 9.244, 23.361], [9.354, 10.394, 23.793], [3.927, 1.529, 18.212], [2.424, 6.79, 20.029], [2.426, 9.358, 19.95], [9.359, 0.132, 18.481], [9.165, 3.971, 19.374], [7.604, 0.215, 21.974], [3.732, 0.049, 15.734], [5.847, 5.39, 18.569], [9.352, 7.953, 23.731], [0.685, 8.078, 19.664], [1.853, 0.032, 16.471], [7.604, 3.998, 23.361], [9.285, 1.541, 20.137], [9.352, 5.147, 23.79], [4.818, 0.053, 14.012], [0.604, 3.996, 23.367], [3.939, 9.572, 17.927], [5.852, 2.707, 23.732], [9.193, 9.318, 19.986], [0.604, 0.213, 21.973], [0.605, 5.462, 21.974], [2.352, 2.706, 23.738], [9.355, 6.581, 22.261], [4.094, 7.992, 21.778], [0.932, 7.002, 17.83], [4.102, 5.466, 21.973], [7.542, 1.197, 18.26], [1.042, 6.867, 13.193], [5.43, 8.453, 13.995], [7.284, 8.776, 15.08], [0.653, 1.415, 15.096], [1.367, 7.373, 15.332], [3.072, 5.314, 12.64], [7.465, 1.998, 16.111], [9.628, 5.589, 17.929], [7.034, 1.737, 13.962], [5.666, 0.616, 16.404], [4.339, 6.804, 18.077], [3.186, 3.776, 14.113], [8.262, 8.956, 17.632], [9.225, 4.574, 13.378], [9.04, 0.271, 16.142], [1.022, 3.569, 14.398], [2.648, 5.56, 15.96], [5.717, 7.159, 12.313], [9.373, 6.765, 12.652], [8.608, 2.558, 12.592]]}, "structure_after_r2SCAN": {"cell_angstrom": [10.5, 10.5, 29.0], "elements": "O O O O Si O O Si Si Si O O Si O O O O Si Si O O O O O Si Si O Si O O O O O Si Si Si O Si Si Si Si O O O O O O Si O O O O O O O O O O Si Si Si O O Si O O Si O O O Si O O O Hf O O Hf O O O Hf O O Hf O Hf Hf O O O O Hf Hf Hf O O O Hf Hf O O O O O O O Hf Hf Hf Hf O O Hf Hf O O O O Hf O O Hf Hf O Hf O Hf O O O Hf O O O O O O Hf O O O O O Tb O Tb Tb O Tb Tb O O O Tb O O O O O O Ca Ca", "tags": "0100101111100111011011101001101010000000011100100110101000010000011011102121121212222122211211122112222222111111122211111211211212121212222212111111111111111111111", "positions_angstrom": [[6.782, 2.084, 7.445], [8.982, 7.82, 10.942], [2.41, 1.189, 8.242], [6.141, 0.869, 5.206], [9.985, 3.983, 14.472], [6.708, 7.78, 6.474], [2.835, 7.722, 11.419], [0.528, 0.723, 11.34], [0.287, 4.928, 9.639], [5.758, 7.0, 10.579], [4.704, 2.486, 12.693], [4.824, 8.987, 5.326], [7.979, 6.825, 6.892], [3.908, 3.669, 18.032], [4.596, 6.009, 9.985], [1.261, 5.838, 10.544], [10.348, 5.186, 8.127], [2.249, 2.433, 9.446], [8.562, 6.839, 9.784], [9.706, 1.882, 7.848], [1.822, 1.564, 10.778], [0.508, 8.94, 17.929], [9.302, 5.338, 10.226], [5.014, 4.557, 7.642], [5.36, 10.062, 10.624], [10.426, 5.354, 6.512], [1.465, 5.712, 6.06], [2.044, 6.343, 11.881], [2.222, 9.187, 9.218], [2.702, 5.34, 8.338], [0.935, 3.432, 9.497], [10.083, 3.88, 5.955], [6.186, -0.059, 11.985], [9.359, 0.531, 8.682], [7.016, 2.098, 5.832], [4.957, 0.007, 5.934], [5.346, 5.989, 5.384], [6.513, 0.741, 8.302], [1.21, 9.049, 7.966], [5.143, 7.518, 5.994], [9.977, 2.309, 6.301], [7.026, 6.321, 9.89], [9.361, 2.761, 15.468], [10.39, 1.169, 12.752], [9.336, 6.486, 6.016], [7.905, 10.429, 8.321], [3.799, 10.107, 11.019], [2.366, 6.455, 7.211], [0.948, 1.643, 5.966], [5.66, 8.581, 10.05], [5.871, 0.864, 9.763], [7.331, 5.355, 7.081], [10.03, 8.064, 15.027], [8.602, 1.874, 5.492], [3.601, 3.377, 9.53], [1.222, 7.476, 7.756], [6.362, 3.542, 5.432], [3.753, 7.246, 6.857], [2.174, 0.802, 6.646], [2.488, 9.162, 10.792], [5.979, 4.816, 6.362], [10.334, 9.829, 8.241], [5.356, 10.391, 7.531], [4.13, 4.898, 8.959], [1.809, 9.721, 6.618], [1.152, 9.737, 11.525], [5.558, 1.192, 12.995], [3.577, 0.885, 5.826], [9.707, 0.886, 10.276], [2.787, 1.582, 14.949], [8.682, 8.714, 15.582], [8.545, 7.534, 8.212], [7.563, 4.76, 21.554], [10.076, 5.302, 15.387], [2.311, 5.879, 21.851], [9.445, 6.111, 19.59], [5.683, 0.839, 19.67], [9.313, 0.627, 21.852], [3.618, 8.42, 14.776], [7.561, 7.286, 21.362], [1.072, 3.743, 18.143], [4.061, 3.295, 22.951], [4.053, 2.038, 21.368], [5.811, 7.251, 23.314], [2.311, 0.63, 21.852], [6.0, 8.512, 19.118], [5.813, 5.877, 21.846], [4.06, 8.544, 22.949], [2.314, 4.445, 23.38], [0.399, 0.984, 17.711], [2.263, 1.17, 19.654], [0.558, 7.285, 21.364], [7.684, 7.303, 19.139], [2.151, -0.403, 18.109], [4.126, 2.156, 19.268], [5.814, 4.443, 23.374], [0.559, 2.036, 21.37], [5.841, 3.391, 19.703], [5.626, -0.392, 17.969], [5.812, 0.628, 21.85], [9.312, 2.0, 23.322], [2.309, 7.252, 23.32], [5.811, 9.692, 23.377], [2.312, 9.694, 23.378], [4.061, -0.487, 21.558], [7.561, 2.035, 21.366], [6.816, 3.096, 17.372], [2.487, 5.091, 17.551], [7.472, 2.212, 19.212], [0.352, 2.263, 19.239], [4.075, 7.503, 19.223], [5.826, 6.099, 19.763], [7.469, 5.802, 17.757], [0.561, 8.541, 22.949], [7.562, 8.54, 22.947], [9.312, 9.69, 23.379], [3.938, 0.884, 17.678], [2.388, 6.108, 19.644], [2.336, 8.683, 19.6], [9.333, -0.463, 18.1], [9.117, 3.302, 18.984], [7.562, -0.489, 21.56], [3.723, -0.125, 15.481], [5.767, 4.758, 18.194], [9.311, 7.249, 23.317], [0.606, 7.452, 19.27], [1.836, -0.558, 16.08], [7.563, 3.294, 22.947], [9.289, 0.877, 19.75], [9.31, 4.443, 23.376], [4.644, 0.088, 13.745], [0.562, 3.292, 22.953], [3.904, 8.947, 17.687], [5.81, 2.003, 23.318], [9.176, 8.642, 19.566], [0.562, -0.491, 21.559], [0.564, 4.758, 21.56], [2.31, 2.002, 23.324], [9.314, 5.877, 21.847], [4.053, 7.288, 21.364], [0.89, 6.421, 17.5], [4.061, 4.762, 21.559], [7.519, 0.6, 17.929], [1.018, 6.787, 13.066], [5.539, 8.505, 13.658], [7.512, 8.34, 14.55], [0.616, 1.19, 15.015], [1.587, 7.269, 15.128], [3.01, 5.216, 12.448], [7.489, 1.561, 15.798], [9.567, 4.94, 17.484], [6.974, 1.647, 13.686], [5.795, -0.098, 16.029], [4.287, 6.184, 17.714], [3.081, 3.628, 13.862], [8.246, 8.401, 17.19], [9.081, 4.254, 13.171], [9.049, -0.151, 15.847], [0.927, 3.307, 14.14], [2.653, 5.196, 15.616], [5.796, 7.03, 12.168], [9.24, 6.825, 12.94], [8.524, 2.406, 12.136]]}, "notes_on_the_results": {"known_limit": "Where our DFT code holds a lanthanide's 4f shell in the core, it uses pslibrary's PAW files with an added f projector. That projector was set by agreement with VASP, so a repeat in VASP isn't wholly independent. "}, "run_times": ["melt and quench of 2 cells with the learned potential PET-MAD, 64 runs (163 atoms): 2,043 to 5,479 s each on 4 vCPUs (AMD EPYC, Intel Xeon).", "r²SCAN relaxation in our DFT code, 127 runs (163 atoms): 131 to 1,026 s each on 16 vCPUs (AMD EPYC, Intel Xeon).", "HSE06 single point in our DFT code, 4 runs (163 atoms): 568 to 912 s each on 16 vCPUs (AMD EPYC, Intel Xeon)."]}